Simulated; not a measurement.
{"material": "amorphous Er₀.₅Si₀.₅O₁.₀₇N₀.₄₆ on GaN", "family": "amorphous insulators on GaN and silicon carbide", "design": {"channel": "GaN", "host": "Si", "guest": "Er", "share": 0.5, "nitrogen": 0.3}, "what": "one periodic stack of amorphous Er₀.₅Si₀.₅O₁.₀₇N₀.₄₆ and GaN(0001), with two interfaces", "formula": "Er23Ga120H18N143O55Si23", "method": "Quenched from the melt with the learned potential PET-MAD, and partly relaxed in r²SCAN (our DFT code) with the channel's inner planes held. The barriers use this stack's line-up, HSE06 edges for the channel, and dielectric-dependent PBE0 edges for the vibrating glass. The channel is two mirrored halves, whose backs are capped with hydrogen and face each other across a gap.", "check_against_measurements": {"summary": "Barriers for holes were compared with 18 photoemission values from three groups, mostly of simple oxides on GaN. A change of insulator within one group's values was 0.63 eV off, against 1.03 eV for predicting no change, but among the metal oxides alone it was hardly better than predicting no change. Barriers for electrons failed the same check (1.6 eV off, no better than no change), and oxynitrides, the interface's own dipole and the other properties are unchecked.", "properties": {"barrier for holes": {"bar": "missed, with an error in a change of 0.63 eV, where 0.5 was allowed and predicting no change gives 1.03", "least_change_taken_as_resolved": "0.65 eV"}}, "failed": {"barrier for electrons": "an error in a change of 1.63 eV, against a bar of 0.50 and 1.60 for predicting no change"}}, "known_limit": "Against 12 measured cases on GaN and SiC, ten of this method's conduction edges were within about 0.8 eV, as often high as low. MgO's was about 3 eV too low, and that of an oxide of Al and Ti 1.5 eV too high. So a change in the barrier for electrons between insulators was no better than predicting none. Where our DFT code holds a lanthanide's 4f shell in the core, it uses pslibrary's PAW files with an added f projector. That projector was set by agreement with VASP, so a repeat in VASP isn't wholly independent.", "caveats": ["The learned potential treated Er as Y. DFT has Er with its 4f shell in the core, so the edges leave out any 4f levels.", "By our own rule, a cell is partly crystallised if its cations' strongest Bragg peak is over half a perfect crystal's. Glassy ones have 0.15 to 0.4 of it, and some lie between.", "The hybrid's gaps of these glasses can miss those of real films by about 2 eV either way. Silica's is 9.9 eV against a measured 8.9 (Afanas'ev and Stesmans, 2000), and MgO's barriers on GaN are 2.3 eV for holes and 0.1 for electrons, against a measured 1.2 and 2.8 (Supardan and colleagues, 2019)."], "against_photoemission": "This very pair wasn't compared. In the check's SiO₂ on GaN, the barrier for holes is within 0.1 eV of the median of 2 series of measurements (whose values span 1.2 eV). Nitrogen moves the valence edge, and this design may miss by another amount.", "quench_ps": 13.8, "partly_crystallised": false, "strongest_bragg_peak_of_the_cations": 0.151, "barriers_ev": {"electrons": 2.298, "holes": 0.054}, "r2scan_gap_at_one_k_point_ev": 1.044, "largest_force_left_ev_angstrom": 0.13, "structure_from_learned_potential": {"lattice_angstrom": [[9.567, 5.524, 0.0], [-9.567, 5.524, 0.0], [0.0, 0.0, 46.339]], "sites_fractional": [["Ga", 0.0198, 0.4993, 0.6106], ["Ga", 0.1638, 0.8327, 0.6044], ["Ga", 0.9998, 0.0002, 0.6075], ["Ga", 0.1719, 0.3291, 0.6039], ["Ga", 0.3383, 0.6731, 0.6024], ["Ga", 0.3353, 0.1651, 0.6036], ["Ga", 0.5004, 0.5035, 0.6038], ["Ga", 0.6696, 0.8344, 0.5978], ["Ga", 0.509, 0.0106, 0.6027], ["Ga", 0.676, 0.3431, 0.6071], ["Ga", 0.8385, 0.669, 0.6105], ["Ga", 0.8314, 0.1687, 0.6028], ["N", 0.1694, 0.6666, 0.5914], ["N", 0.3359, 0.9978, 0.5911], ["N", 0.1673, 0.1627, 0.59], ["N", 0.3338, 0.5021, 0.5911], ["N", 0.5064, 0.8413, 0.5898], ["N", 0.5039, 0.3374, 0.5923], ["N", 0.6712, 0.6676, 0.5915], ["N", 0.8351, 0.0025, 0.5913], ["N", 0.6707, 0.1758, 0.5896], ["N", 0.8489, 0.5064, 0.5943], ["N", 0.9976, 0.8343, 0.5922], ["N", 0.0047, 0.3325, 0.5924], ["Ga", 0.1651, 0.6656, 0.5494], ["Ga", 0.3328, 0.9993, 0.5489], ["Ga", 0.1662, 0.1655, 0.5488], ["Ga", 0.3331, 0.4996, 0.5488], ["Ga", 0.4998, 0.8345, 0.5476], ["Ga", 0.5011, 0.3334, 0.5496], ["Ga", 0.6684, 0.6651, 0.5488], ["Ga", 0.836, 0.002, 0.5485], ["Ga", 0.6672, 0.1687, 0.5484], ["Ga", 0.8367, 0.5016, 0.5514], ["Ga", 0.9986, 0.8331, 0.5502], ["Ga", 0.0012, 0.3351, 0.5497], ["N", 0.0, 0.5, 0.5356], ["N", 0.1667, 0.8333, 0.5356], ["N", 0.0, 0.0, 0.5356], ["N", 0.1667, 0.3333, 0.5356], ["N", 0.3333, 0.6667, 0.5356], ["N", 0.3333, 0.1667, 0.5356], ["N", 0.5, 0.5, 0.5356], ["N", 0.6667, 0.8333, 0.5356], ["N", 0.5, 0.0, 0.5356], ["N", 0.6667, 0.3333, 0.5356], ["N", 0.8333, 0.6667, 0.5356], ["N", 0.8333, 0.1667, 0.5356], ["Ga", 0.0, 0.5, 0.4934], ["Ga", 0.1667, 0.8333, 0.4934], ["Ga", 0.0, 0.0, 0.4934], ["Ga", 0.1667, 0.3333, 0.4934], ["Ga", 0.3333, 0.6667, 0.4934], ["Ga", 0.3333, 0.1667, 0.4934], ["Ga", 0.5, 0.5, 0.4934], ["Ga", 0.6667, 0.8333, 0.4934], ["Ga", 0.5, 0.0, 0.4934], ["Ga", 0.6667, 0.3333, 0.4934], ["Ga", 0.8333, 0.6667, 0.4934], ["Ga", 0.8333, 0.1667, 0.4934], ["N", 0.1667, 0.6667, 0.4796], ["N", 0.3333, 1.0, 0.4796], ["N", 0.1667, 0.1667, 0.4796], ["N", 0.3333, 0.5, 0.4796], ["N", 0.5, 0.8333, 0.4796], ["N", 0.5, 0.3333, 0.4796], ["N", 0.6667, 0.6667, 0.4796], ["N", 0.8333, 1.0, 0.4796], ["N", 0.6667, 0.1667, 0.4796], ["N", 0.8333, 0.5, 0.4796], ["N", 0.0, 0.8333, 0.4796], ["N", 1.0, 0.3333, 0.4796], ["Ga", 0.1667, 0.6667, 0.4373], ["Ga", 0.3333, 1.0, 0.4373], ["Ga", 0.1667, 0.1667, 0.4373], ["Ga", 0.3333, 0.5, 0.4373], ["Ga", 0.5, 0.8333, 0.4373], ["Ga", 0.5, 0.3333, 0.4373], ["Ga", 0.6667, 0.6667, 0.4373], ["Ga", 0.8333, 1.0, 0.4373], ["Ga", 0.6667, 0.1667, 0.4373], ["Ga", 0.8333, 0.5, 0.4373], ["Ga", 0.0, 0.8333, 0.4373], ["Ga", 1.0, 0.3333, 0.4373], ["N", 0.0, 0.5, 0.4235], ["N", 0.1667, 0.8333, 0.4235], ["N", 0.0, 0.0, 0.4235], ["N", 0.1667, 0.3333, 0.4235], ["N", 0.3333, 0.6667, 0.4235], ["N", 0.3333, 0.1667, 0.4235], ["N", 0.5, 0.5, 0.4235], ["N", 0.6667, 0.8333, 0.4235], ["N", 0.5, 0.0, 0.4235], ["N", 0.6667, 0.3333, 0.4235], ["N", 0.8333, 0.6667, 0.4235], ["N", 0.8333, 0.1667, 0.4235], ["Ga", 0.0, 0.5, 0.3813], ["Ga", 0.1667, 0.8333, 0.3813], ["Ga", 0.0, 0.0, 0.3813], ["Ga", 0.1667, 0.3333, 0.3813], ["Ga", 0.3333, 0.6667, 0.3813], ["Ga", 0.3333, 0.1667, 0.3813], ["Ga", 0.5, 0.5, 0.3813], ["Ga", 0.6667, 0.8333, 0.3813], ["Ga", 0.5, 0.0, 0.3813], ["Ga", 0.6667, 0.3333, 0.3813], ["Ga", 0.8333, 0.6667, 0.3813], ["Ga", 0.8333, 0.1667, 0.3813], ["N", 0.1667, 0.6667, 0.3675], ["N", 0.3333, 1.0, 0.3675], ["N", 0.1667, 0.1667, 0.3675], ["N", 0.3333, 0.5, 0.3675], ["N", 0.5, 0.8333, 0.3675], ["N", 0.5, 0.3333, 0.3675], ["N", 0.6667, 0.6667, 0.3675], ["N", 0.8333, 1.0, 0.3675], ["N", 0.6667, 0.1667, 0.3675], ["N", 0.8333, 0.5, 0.3675], ["N", 0.0, 0.8333, 0.3675], ["N", 1.0, 0.3333, 0.3675], ["H", 0.3333, 1.0, 0.3455], ["H", 0.1667, 0.1667, 0.3455], ["H", 0.3333, 0.5, 0.3455], ["H", 0.5, 0.8333, 0.3455], ["H", 0.6667, 0.6667, 0.3455], ["H", 0.6667, 0.1667, 0.3455], ["H", 0.8333, 0.5, 0.3455], ["H", 0.0, 0.8333, 0.3455], ["H", 1.0, 0.3333, 0.3455], ["Ga", 0.9975, 0.4994, 0.9998], ["Ga", 0.1592, 0.8314, 0.0019], ["Ga", 0.9975, 0.9988, 0.0006], ["Ga", 0.1697, 0.3331, 0.0006], ["Ga", 0.3331, 0.6654, 0.0076], ["Ga", 0.3307, 0.1656, 0.0001], ["Ga", 0.5054, 0.4971, 0.0007], ["Ga", 0.6686, 0.8308, 0.9976], ["Ga", 0.499, 0.0011, 0.9968], ["Ga", 0.6667, 0.3287, 0.9993], ["Ga", 0.8308, 0.6645, 0.9978], ["Ga", 0.8326, 0.162, 0.9998], ["N", 0.1651, 0.6658, 0.014], ["N", 0.3312, 0.9963, 0.0129], ["N", 0.1638, 0.1648, 0.0143], ["N", 0.3374, 0.5002, 0.0143], ["N", 0.5, 0.8346, 0.0123], ["N", 0.4981, 0.3279, 0.0147], ["N", 0.6661, 0.6669, 0.0139], ["N", 0.8312, 0.9981, 0.0143], ["N", 0.6659, 0.1607, 0.0129], ["N", 0.8347, 0.4997, 0.0141], ["N", 0.9947, 0.8312, 0.0142], ["N", 0.9992, 0.3327, 0.0124], ["Ga", 0.1647, 0.6664, 0.0572], ["Ga", 0.334, 0.0002, 0.0556], ["Ga", 0.1662, 0.1657, 0.0562], ["Ga", 0.3345, 0.4983, 0.0571], ["Ga", 0.503, 0.8363, 0.056], ["Ga", 0.5001, 0.3324, 0.0562], ["Ga", 0.6672, 0.6672, 0.0556], ["Ga", 0.8331, 0.9998, 0.056], ["Ga", 0.6667, 0.1663, 0.0554], ["Ga", 0.833, 0.5003, 0.0557], ["Ga", 0.9979, 0.8327, 0.0562], ["Ga", 0.9993, 0.333, 0.0556], ["N", 0.0, 0.5, 0.0699], ["N", 0.1667, 0.8333, 0.0699], ["N", 0.0, 0.0, 0.0699], ["N", 0.1667, 0.3333, 0.0699], ["N", 0.3333, 0.6667, 0.0699], ["N", 0.3333, 0.1667, 0.0699], ["N", 0.5, 0.5, 0.0699], ["N", 0.6667, 0.8333, 0.0699], ["N", 0.5, 0.0, 0.0699], ["N", 0.6667, 0.3333, 0.0699], ["N", 0.8333, 0.6667, 0.0699], ["N", 0.8333, 0.1667, 0.0699], ["Ga", 0.0, 0.5, 0.1121], ["Ga", 0.1667, 0.8333, 0.1121], ["Ga", 0.0, 0.0, 0.1121], ["Ga", 0.1667, 0.3333, 0.1121], ["Ga", 0.3333, 0.6667, 0.1121], ["Ga", 0.3333, 0.1667, 0.1121], ["Ga", 0.5, 0.5, 0.1121], ["Ga", 0.6667, 0.8333, 0.1121], ["Ga", 0.5, 0.0, 0.1121], ["Ga", 0.6667, 0.3333, 0.1121], ["Ga", 0.8333, 0.6667, 0.1121], ["Ga", 0.8333, 0.1667, 0.1121], ["N", 0.1667, 0.6667, 0.1259], ["N", 0.3333, 1.0, 0.1259], ["N", 0.1667, 0.1667, 0.1259], ["N", 0.3333, 0.5, 0.1259], ["N", 0.5, 0.8333, 0.1259], ["N", 0.5, 0.3333, 0.1259], ["N", 0.6667, 0.6667, 0.1259], ["N", 0.8333, 1.0, 0.1259], ["N", 0.6667, 0.1667, 0.1259], ["N", 0.8333, 0.5, 0.1259], ["N", 0.0, 0.8333, 0.1259], ["N", 1.0, 0.3333, 0.1259], ["Ga", 0.1667, 0.6667, 0.1681], ["Ga", 0.3333, 1.0, 0.1681], ["Ga", 0.1667, 0.1667, 0.1681], ["Ga", 0.3333, 0.5, 0.1681], ["Ga", 0.5, 0.8333, 0.1681], ["Ga", 0.5, 0.3333, 0.1681], ["Ga", 0.6667, 0.6667, 0.1681], ["Ga", 0.8333, 1.0, 0.1681], ["Ga", 0.6667, 0.1667, 0.1681], ["Ga", 0.8333, 0.5, 0.1681], ["Ga", 0.0, 0.8333, 0.1681], ["Ga", 1.0, 0.3333, 0.1681], ["N", 0.0, 0.5, 0.182], ["N", 0.1667, 0.8333, 0.182], ["N", 0.0, 0.0, 0.182], ["N", 0.1667, 0.3333, 0.182], ["N", 0.3333, 0.6667, 0.182], ["N", 0.3333, 0.1667, 0.182], ["N", 0.5, 0.5, 0.182], ["N", 0.6667, 0.8333, 0.182], ["N", 0.5, 0.0, 0.182], ["N", 0.6667, 0.3333, 0.182], ["N", 0.8333, 0.6667, 0.182], ["N", 0.8333, 0.1667, 0.182], ["Ga", 0.0, 0.5, 0.2242], ["Ga", 0.1667, 0.8333, 0.2242], ["Ga", 0.0, 0.0, 0.2242], ["Ga", 0.1667, 0.3333, 0.2242], ["Ga", 0.3333, 0.6667, 0.2242], ["Ga", 0.3333, 0.1667, 0.2242], ["Ga", 0.5, 0.5, 0.2242], ["Ga", 0.6667, 0.8333, 0.2242], ["Ga", 0.5, 0.0, 0.2242], ["Ga", 0.6667, 0.3333, 0.2242], ["Ga", 0.8333, 0.6667, 0.2242], ["Ga", 0.8333, 0.1667, 0.2242], ["N", 0.1667, 0.6667, 0.238], ["N", 0.3333, 1.0, 0.238], ["N", 0.1667, 0.1667, 0.238], ["N", 0.3333, 0.5, 0.238], ["N", 0.5, 0.8333, 0.238], ["N", 0.5, 0.3333, 0.238], ["N", 0.6667, 0.6667, 0.238], ["N", 0.8333, 1.0, 0.238], ["N", 0.6667, 0.1667, 0.238], ["N", 0.8333, 0.5, 0.238], ["N", 0.0, 0.8333, 0.238], ["N", 1.0, 0.3333, 0.238], ["H", 0.3333, 1.0, 0.26], ["H", 0.1667, 0.1667, 0.26], ["H", 0.3333, 0.5, 0.26], ["H", 0.5, 0.8333, 0.26], ["H", 0.6667, 0.6667, 0.26], ["H", 0.6667, 0.1667, 0.26], ["H", 0.8333, 0.5, 0.26], ["H", 0.0, 0.8333, 0.26], ["H", 1.0, 0.3333, 0.26], ["O", 0.1497, 0.4994, 0.8154], ["O", 0.6145, 0.4435, 0.8188], ["Si", 0.7038, 0.5401, 0.8836], ["O", 0.9333, 0.3456, 0.7491], ["N", 0.6865, 0.1757, 0.6942], ["Si", 0.8026, 0.5919, 0.7295], ["Er", 0.988, 0.5295, 0.7809], ["O", 0.2756, 0.7415, 0.9352], ["N", 0.1011, 0.0902, 0.7946], ["O", 0.7163, 0.6418, 0.708], ["Si", 0.8297, 0.9916, 0.9463], ["N", 0.6769, 0.3347, 0.6476], ["O", 0.4166, 0.5483, 0.7955], ["N", 0.1465, 0.9621, 0.8935], ["Si", 0.6121, 0.2428, 0.7157], ["Si", 0.8895, 0.7258, 0.791], ["Er", 0.7247, 0.9595, 0.8733], ["Er", 0.6274, 0.481, 0.6724], ["O", 0.8554, 0.1483, 0.9573], ["O", 0.3004, 0.1344, 0.6425], ["O", 0.1577, 0.8099, 0.6436], ["O", 0.1444, 0.2709, 0.9066], ["O", 0.0499, 0.8023, 0.7784], ["O", 0.3996, 0.9841, 0.8788], ["O", 0.1063, 0.4202, 0.7053], ["O", 0.4148, 0.5545, 0.9149], ["Er", 0.994, 0.634, 0.6702], ["N", 0.9096, 0.054, 0.8405], ["Si", 0.6754, 0.4841, 0.9498], ["N", 0.2256, 0.1002, 0.7407], ["Si", 0.4907, 0.0169, 0.7676], ["N", 0.3004, 0.1603, 0.8499], ["Si", 0.4709, 0.656, 0.6598], ["N", 0.1186, 0.2493, 0.7455], ["Er", 0.8357, 0.8441, 0.6799], ["O", 0.498, 0.537, 0.6437], ["Si", 0.3082, 0.1372, 0.7084], ["O", 0.0456, 0.5249, 0.9592], ["O", 0.3872, 0.7171, 0.6409], ["Si", 0.071, 0.1052, 0.72], ["O", 0.1904, 0.6491, 0.864], ["Er", 0.7364, 0.1446, 0.8168], ["O", 0.6483, 0.4604, 0.9141], ["Si", 0.8453, 0.3426, 0.8744], ["Er", 0.9879, 0.2505, 0.6697], ["Er", 0.3391, 0.3298, 0.9326], ["N", 0.7832, 0.5972, 0.7662], ["O", 0.8388, 0.0684, 0.7847], ["N", 0.7926, 0.3655, 0.8038], ["N", 0.8217, 0.6656, 0.6509], ["O", 0.2159, 0.6975, 0.6917], ["Si", 0.7732, 0.4749, 0.8271], ["O", 0.9652, 0.9825, 0.9606], ["O", 0.8029, 0.1706, 0.6428], ["Si", 0.2074, 0.1947, 0.7683], ["Si", 0.286, 0.578, 0.7918], ["N", 0.678, 0.8556, 0.9575], ["O", 0.1791, 0.2956, 0.6432], ["O", 0.8217, 0.7038, 0.8853], ["O", 0.6986, 0.4134, 0.7232], ["Er", 0.3994, 0.3771, 0.8299], ["O", 0.5245, 0.4746, 0.9612], ["O", 0.4092, 0.1795, 0.9071], ["O", 0.0018, 0.3889, 0.8614], ["O", 0.8508, 0.3289, 0.9088], ["Er", 0.2948, 0.9814, 0.9358], ["Si", 0.1949, 0.548, 0.6815], ["Er", 0.5901, 0.7914, 0.794], ["Si", 0.9346, 0.0242, 0.8059], ["O", 0.5813, 0.9366, 0.7618], ["N", 0.673, 0.3359, 0.9597], ["O", 0.3677, 0.7425, 0.8012], ["N", 0.9634, 0.645, 0.7176], ["O", 0.8702, 0.9837, 0.9117], ["N", 0.9994, 0.025, 0.648], ["Si", 0.1632, 0.5014, 0.8517], ["Er", 0.6263, 0.1858, 0.9238], ["O", 0.5102, 0.7489, 0.8777], ["O", 0.1956, 0.3559, 0.9619], ["N", 0.5875, 0.1686, 0.7482], ["N", 0.7799, 0.4539, 0.8645], ["N", 0.903, 0.6416, 0.8207], ["Si", 0.1105, 0.6725, 0.9417], ["Er", 0.2547, 0.009, 0.8042], ["O", 0.474, 0.2519, 0.7021], ["N", 0.8105, 0.6419, 0.9578], ["O", 0.6302, 0.9986, 0.9095], ["O", 0.9222, 0.1066, 0.7073], ["Er", 0.0295, 0.3325, 0.9339], ["N", 0.3016, 0.4797, 0.8582], ["Si", 0.6724, 0.1862, 0.6578], ["O", 0.2047, 0.858, 0.8347], ["Er", 0.784, 0.123, 0.7407], ["O", 0.1144, 0.8049, 0.961], ["O", 0.366, 0.276, 0.7835], ["O", 0.5064, 0.0774, 0.8011], ["Er", 0.3843, 0.8346, 0.8465], ["O", 0.8373, 0.8419, 0.7975], ["O", 0.487, 0.0052, 0.9564], ["Er", 0.3464, 0.8871, 0.6666], ["Si", 0.1696, 0.146, 0.6551], ["Si", 0.0981, 0.3921, 0.7415], ["O", 0.7409, 0.1855, 0.8625], ["O", 0.6088, 0.9162, 0.8301], ["Er", 0.1369, 0.8508, 0.7345], ["O", 0.6169, 0.7857, 0.6693], ["N", 0.1938, 0.5364, 0.7609], ["O", 0.5351, 0.0429, 0.6432], ["O", 0.988, 0.9303, 0.7179], ["Er", 0.0875, 0.1185, 0.8732], ["Er", 0.4951, 0.8008, 0.9291], ["Er", 0.9366, 0.8114, 0.9271], ["O", 0.3263, 0.928, 0.7626], ["Er", 0.6094, 0.3578, 0.7756], ["O", 0.5571, 0.5284, 0.8691], ["Er", 0.0413, 0.7345, 0.8652], ["Si", 0.3173, 0.0731, 0.8786], ["N", 0.0709, 0.4858, 0.6528], ["Si", 0.4394, 0.5773, 0.8808], ["O", 0.2935, 0.9881, 0.6992], ["O", 0.301, 0.1467, 0.9611], ["O", 0.3495, 0.5601, 0.683], ["O", 0.027, 0.6687, 0.913], ["N", 0.1934, 0.176, 0.6913]]}, "structure_after_r2scan": {"lattice_angstrom": [[9.567, 5.524, 0.0], [-9.567, 5.524, 0.0], [0.0, 0.0, 46.339]], "sites_fractional": [["Ga", 0.0186, 0.4999, 0.6114], ["Ga", 0.1651, 0.8352, 0.6051], ["Ga", 0.9986, 0.0002, 0.6086], ["Ga", 0.1696, 0.3295, 0.6045], ["Ga", 0.3379, 0.6739, 0.6033], ["Ga", 0.3342, 0.1667, 0.6046], ["Ga", 0.4995, 0.5038, 0.6044], ["Ga", 0.6688, 0.8352, 0.5992], ["Ga", 0.508, 0.0106, 0.6036], ["Ga", 0.6741, 0.3428, 0.608], ["Ga", 0.838, 0.6698, 0.6113], ["Ga", 0.8304, 0.1698, 0.6039], ["N", 0.1692, 0.668, 0.592], ["N", 0.3361, 0.0003, 0.5915], ["N", 0.1664, 0.1637, 0.5904], ["N", 0.3329, 0.5027, 0.5916], ["N", 0.5055, 0.8416, 0.5902], ["N", 0.5027, 0.3381, 0.5925], ["N", 0.6702, 0.6683, 0.592], ["N", 0.8344, 0.0037, 0.5919], ["N", 0.6697, 0.1756, 0.5901], ["N", 0.8473, 0.5065, 0.5948], ["N", 0.998, 0.8352, 0.5927], ["N", 0.0033, 0.3334, 0.5926], ["Ga", 0.1651, 0.6657, 0.5499], ["Ga", 0.3329, 0.9997, 0.5494], ["Ga", 0.1661, 0.1655, 0.5493], ["Ga", 0.3329, 0.4996, 0.5493], ["Ga", 0.4999, 0.8347, 0.5481], ["Ga", 0.5009, 0.3334, 0.55], ["Ga", 0.6684, 0.6654, 0.5493], ["Ga", 0.8358, 0.0021, 0.5491], ["Ga", 0.6671, 0.1687, 0.5489], ["Ga", 0.8366, 0.5016, 0.5519], ["Ga", 0.9987, 0.8332, 0.5507], ["Ga", 0.0009, 0.3351, 0.5501], ["N", 0.0, 0.5, 0.5356], ["N", 0.1667, 0.8333, 0.5356], ["N", 0.0, 0.0, 0.5356], ["N", 0.1667, 0.3333, 0.5356], ["N", 0.3333, 0.6667, 0.5356], ["N", 0.3333, 0.1667, 0.5356], ["N", 0.5, 0.5, 0.5356], ["N", 0.6667, 0.8333, 0.5356], ["N", 0.5, 0.0, 0.5356], ["N", 0.6667, 0.3333, 0.5356], ["N", 0.8333, 0.6667, 0.5356], ["N", 0.8333, 0.1667, 0.5356], ["Ga", 0.0, 0.5, 0.4934], ["Ga", 0.1667, 0.8333, 0.4934], ["Ga", 0.0, 0.0, 0.4934], ["Ga", 0.1667, 0.3333, 0.4934], ["Ga", 0.3333, 0.6667, 0.4934], ["Ga", 0.3333, 0.1667, 0.4934], ["Ga", 0.5, 0.5, 0.4934], ["Ga", 0.6667, 0.8333, 0.4934], ["Ga", 0.5, 0.0, 0.4934], ["Ga", 0.6667, 0.3333, 0.4934], ["Ga", 0.8333, 0.6667, 0.4934], ["Ga", 0.8333, 0.1667, 0.4934], ["N", 0.1667, 0.6667, 0.4796], ["N", 0.3333, 1.0, 0.4796], ["N", 0.1667, 0.1667, 0.4796], ["N", 0.3333, 0.5, 0.4796], ["N", 0.5, 0.8333, 0.4796], ["N", 0.5, 0.3333, 0.4796], ["N", 0.6667, 0.6667, 0.4796], ["N", 0.8333, 1.0, 0.4796], ["N", 0.6667, 0.1667, 0.4796], ["N", 0.8333, 0.5, 0.4796], ["N", 0.0, 0.8333, 0.4796], ["N", 1.0, 0.3333, 0.4796], ["Ga", 0.1667, 0.6667, 0.4373], ["Ga", 0.3333, 1.0, 0.4373], ["Ga", 0.1667, 0.1667, 0.4373], ["Ga", 0.3333, 0.5, 0.4373], ["Ga", 0.5, 0.8333, 0.4373], ["Ga", 0.5, 0.3333, 0.4373], ["Ga", 0.6667, 0.6667, 0.4373], ["Ga", 0.8333, 1.0, 0.4373], ["Ga", 0.6667, 0.1667, 0.4373], ["Ga", 0.8333, 0.5, 0.4373], ["Ga", 0.0, 0.8333, 0.4373], ["Ga", 1.0, 0.3333, 0.4373], ["N", 0.0, 0.5, 0.4235], ["N", 0.1667, 0.8333, 0.4235], ["N", 0.0, 0.0, 0.4235], ["N", 0.1667, 0.3333, 0.4235], ["N", 0.3333, 0.6667, 0.4235], ["N", 0.3333, 0.1667, 0.4235], ["N", 0.5, 0.5, 0.4235], ["N", 0.6667, 0.8333, 0.4235], ["N", 0.5, 0.0, 0.4235], ["N", 0.6667, 0.3333, 0.4235], ["N", 0.8333, 0.6667, 0.4235], ["N", 0.8333, 0.1667, 0.4235], ["Ga", 0.0, 0.5, 0.3813], ["Ga", 0.1667, 0.8333, 0.3813], ["Ga", 0.0, 0.0, 0.3813], ["Ga", 0.1667, 0.3333, 0.3813], ["Ga", 0.3333, 0.6667, 0.3813], ["Ga", 0.3333, 0.1667, 0.3813], ["Ga", 0.5, 0.5, 0.3813], ["Ga", 0.6667, 0.8333, 0.3813], ["Ga", 0.5, 0.0, 0.3813], ["Ga", 0.6667, 0.3333, 0.3813], ["Ga", 0.8333, 0.6667, 0.3813], ["Ga", 0.8333, 0.1667, 0.3813], ["N", 0.1667, 0.6667, 0.3675], ["N", 0.3333, 1.0, 0.3675], ["N", 0.1667, 0.1667, 0.3675], ["N", 0.3333, 0.5, 0.3675], ["N", 0.5, 0.8333, 0.3675], ["N", 0.5, 0.3333, 0.3675], ["N", 0.6667, 0.6667, 0.3675], ["N", 0.8333, 1.0, 0.3675], ["N", 0.6667, 0.1667, 0.3675], ["N", 0.8333, 0.5, 0.3675], ["N", 0.0, 0.8333, 0.3675], ["N", 1.0, 0.3333, 0.3675], ["H", 0.3333, 1.0, 0.3455], ["H", 0.1667, 0.1667, 0.3455], ["H", 0.3333, 0.5, 0.3455], ["H", 0.5, 0.8333, 0.3455], ["H", 0.6667, 0.6667, 0.3455], ["H", 0.6667, 0.1667, 0.3455], ["H", 0.8333, 0.5, 0.3455], ["H", 0.0, 0.8333, 0.3455], ["H", 1.0, 0.3333, 0.3455], ["Ga", 0.9962, 0.4979, 0.9993], ["Ga", 0.1576, 0.8296, 0.0016], ["Ga", 0.9954, 0.9961, 0.0002], ["Ga", 0.1671, 0.3316, 0.9999], ["Ga", 0.3316, 0.6642, 0.0066], ["Ga", 0.329, 0.1661, 0.0001], ["Ga", 0.5039, 0.4956, 0.0005], ["Ga", 0.6665, 0.8302, 0.9976], ["Ga", 0.4972, 0.0004, 0.9961], ["Ga", 0.6651, 0.3264, 0.9989], ["Ga", 0.8282, 0.6619, 0.9974], ["Ga", 0.8324, 0.1601, 0.9993], ["N", 0.1636, 0.6643, 0.0139], ["N", 0.3294, 0.9957, 0.0127], ["N", 0.1609, 0.1637, 0.0143], ["N", 0.3357, 0.4988, 0.014], ["N", 0.4979, 0.834, 0.0124], ["N", 0.4972, 0.327, 0.0149], ["N", 0.6642, 0.6657, 0.0139], ["N", 0.8307, 0.997, 0.0144], ["N", 0.6652, 0.1588, 0.0126], ["N", 0.8334, 0.4977, 0.0139], ["N", 0.9933, 0.8291, 0.0141], ["N", 0.9977, 0.3318, 0.0125], ["Ga", 0.1646, 0.6662, 0.0568], ["Ga", 0.3338, 0.0001, 0.0553], ["Ga", 0.1657, 0.1657, 0.0559], ["Ga", 0.3343, 0.4982, 0.0566], ["Ga", 0.5025, 0.8362, 0.0556], ["Ga", 0.5, 0.3323, 0.0561], ["Ga", 0.6671, 0.6671, 0.0554], ["Ga", 0.8331, 0.9997, 0.0558], ["Ga", 0.6665, 0.1659, 0.055], ["Ga", 0.8329, 0.5001, 0.0554], ["Ga", 0.9976, 0.8324, 0.0559], ["Ga", 0.999, 0.3328, 0.0553], ["N", 0.0, 0.5, 0.0699], ["N", 0.1667, 0.8333, 0.0699], ["N", 0.0, 0.0, 0.0699], ["N", 0.1667, 0.3333, 0.0699], ["N", 0.3333, 0.6667, 0.0699], ["N", 0.3333, 0.1667, 0.0699], ["N", 0.5, 0.5, 0.0699], ["N", 0.6667, 0.8333, 0.0699], ["N", 0.5, 0.0, 0.0699], ["N", 0.6667, 0.3333, 0.0699], ["N", 0.8333, 0.6667, 0.0699], ["N", 0.8333, 0.1667, 0.0699], ["Ga", 0.0, 0.5, 0.1121], ["Ga", 0.1667, 0.8333, 0.1121], ["Ga", 0.0, 0.0, 0.1121], ["Ga", 0.1667, 0.3333, 0.1121], ["Ga", 0.3333, 0.6667, 0.1121], ["Ga", 0.3333, 0.1667, 0.1121], ["Ga", 0.5, 0.5, 0.1121], ["Ga", 0.6667, 0.8333, 0.1121], ["Ga", 0.5, 0.0, 0.1121], ["Ga", 0.6667, 0.3333, 0.1121], ["Ga", 0.8333, 0.6667, 0.1121], ["Ga", 0.8333, 0.1667, 0.1121], ["N", 0.1667, 0.6667, 0.1259], ["N", 0.3333, 1.0, 0.1259], ["N", 0.1667, 0.1667, 0.1259], ["N", 0.3333, 0.5, 0.1259], ["N", 0.5, 0.8333, 0.1259], ["N", 0.5, 0.3333, 0.1259], ["N", 0.6667, 0.6667, 0.1259], ["N", 0.8333, 1.0, 0.1259], ["N", 0.6667, 0.1667, 0.1259], ["N", 0.8333, 0.5, 0.1259], ["N", 0.0, 0.8333, 0.1259], ["N", 1.0, 0.3333, 0.1259], ["Ga", 0.1667, 0.6667, 0.1681], ["Ga", 0.3333, 1.0, 0.1681], ["Ga", 0.1667, 0.1667, 0.1681], ["Ga", 0.3333, 0.5, 0.1681], ["Ga", 0.5, 0.8333, 0.1681], ["Ga", 0.5, 0.3333, 0.1681], ["Ga", 0.6667, 0.6667, 0.1681], ["Ga", 0.8333, 1.0, 0.1681], ["Ga", 0.6667, 0.1667, 0.1681], ["Ga", 0.8333, 0.5, 0.1681], ["Ga", 0.0, 0.8333, 0.1681], ["Ga", 1.0, 0.3333, 0.1681], ["N", 0.0, 0.5, 0.182], ["N", 0.1667, 0.8333, 0.182], ["N", 0.0, 0.0, 0.182], ["N", 0.1667, 0.3333, 0.182], ["N", 0.3333, 0.6667, 0.182], ["N", 0.3333, 0.1667, 0.182], ["N", 0.5, 0.5, 0.182], ["N", 0.6667, 0.8333, 0.182], ["N", 0.5, 0.0, 0.182], ["N", 0.6667, 0.3333, 0.182], ["N", 0.8333, 0.6667, 0.182], ["N", 0.8333, 0.1667, 0.182], ["Ga", 0.0, 0.5, 0.2242], ["Ga", 0.1667, 0.8333, 0.2242], ["Ga", 0.0, 0.0, 0.2242], ["Ga", 0.1667, 0.3333, 0.2242], ["Ga", 0.3333, 0.6667, 0.2242], ["Ga", 0.3333, 0.1667, 0.2242], ["Ga", 0.5, 0.5, 0.2242], ["Ga", 0.6667, 0.8333, 0.2242], ["Ga", 0.5, 0.0, 0.2242], ["Ga", 0.6667, 0.3333, 0.2242], ["Ga", 0.8333, 0.6667, 0.2242], ["Ga", 0.8333, 0.1667, 0.2242], ["N", 0.1667, 0.6667, 0.238], ["N", 0.3333, 1.0, 0.238], ["N", 0.1667, 0.1667, 0.238], ["N", 0.3333, 0.5, 0.238], ["N", 0.5, 0.8333, 0.238], ["N", 0.5, 0.3333, 0.238], ["N", 0.6667, 0.6667, 0.238], ["N", 0.8333, 1.0, 0.238], ["N", 0.6667, 0.1667, 0.238], ["N", 0.8333, 0.5, 0.238], ["N", 0.0, 0.8333, 0.238], ["N", 1.0, 0.3333, 0.238], ["H", 0.3333, 1.0, 0.26], ["H", 0.1667, 0.1667, 0.26], ["H", 0.3333, 0.5, 0.26], ["H", 0.5, 0.8333, 0.26], ["H", 0.6667, 0.6667, 0.26], ["H", 0.6667, 0.1667, 0.26], ["H", 0.8333, 0.5, 0.26], ["H", 0.0, 0.8333, 0.26], ["H", 1.0, 0.3333, 0.26], ["O", 0.1469, 0.5109, 0.8168], ["O", 0.6087, 0.4472, 0.8193], ["Si", 0.6996, 0.5376, 0.884], ["O", 0.9301, 0.3536, 0.7499], ["N", 0.6776, 0.172, 0.695], ["Si", 0.803, 0.5974, 0.729], ["Er", 0.9818, 0.5305, 0.7828], ["O", 0.2779, 0.7388, 0.9366], ["N", 0.0981, 0.0919, 0.7955], ["O", 0.7073, 0.6429, 0.7092], ["Si", 0.8269, 0.9871, 0.9459], ["N", 0.6689, 0.3328, 0.6483], ["O", 0.4137, 0.5584, 0.7969], ["N", 0.1505, 0.9585, 0.8944], ["Si", 0.612, 0.2487, 0.7164], ["Si", 0.885, 0.7271, 0.7912], ["Er", 0.7243, 0.9662, 0.8731], ["Er", 0.6337, 0.4873, 0.6729], ["O", 0.8632, 0.1474, 0.9577], ["O", 0.2991, 0.1426, 0.6435], ["O", 0.1659, 0.8198, 0.6444], ["O", 0.1371, 0.2648, 0.907], ["O", 0.0471, 0.8051, 0.7794], ["O", 0.4163, 0.0038, 0.8768], ["O", 0.1044, 0.4263, 0.706], ["O", 0.4137, 0.5551, 0.9157], ["Er", 0.0031, 0.6479, 0.6703], ["N", 0.9098, 0.0377, 0.8428], ["Si", 0.6693, 0.4786, 0.9496], ["N", 0.2231, 0.1089, 0.7415], ["Si", 0.4882, 0.0278, 0.7683], ["N", 0.2968, 0.1676, 0.8514], ["Si", 0.4718, 0.6562, 0.6604], ["N", 0.1175, 0.259, 0.7472], ["Er", 0.8367, 0.841, 0.682], ["O", 0.4987, 0.5359, 0.6445], ["Si", 0.3049, 0.1435, 0.7091], ["O", 0.0435, 0.5228, 0.959], ["O", 0.39, 0.7198, 0.6416], ["Si", 0.069, 0.1169, 0.7215], ["O", 0.1952, 0.6608, 0.8653], ["Er", 0.7192, 0.1443, 0.8161], ["O", 0.641, 0.4548, 0.9141], ["Si", 0.8431, 0.3435, 0.8745], ["Er", 0.9849, 0.2559, 0.671], ["Er", 0.332, 0.331, 0.9322], ["N", 0.7858, 0.5947, 0.766], ["O", 0.8391, 0.0796, 0.7872], ["N", 0.7859, 0.3671, 0.8045], ["N", 0.8237, 0.6662, 0.6519], ["O", 0.2195, 0.702, 0.6917], ["Si", 0.7672, 0.4771, 0.8277], ["O", 0.9581, 0.97, 0.9607], ["O", 0.8033, 0.1765, 0.6439], ["Si", 0.2044, 0.2005, 0.7696], ["Si", 0.2826, 0.5876, 0.7927], ["N", 0.6721, 0.8584, 0.958], ["O", 0.1681, 0.2947, 0.6438], ["O", 0.8211, 0.6993, 0.8868], ["O", 0.7088, 0.4213, 0.7203], ["Er", 0.3959, 0.3823, 0.8304], ["O", 0.5179, 0.4683, 0.9614], ["O", 0.4035, 0.1787, 0.9086], ["O", 0.0053, 0.4011, 0.8639], ["O", 0.8409, 0.3224, 0.9089], ["Er", 0.2879, 0.9874, 0.9369], ["Si", 0.1948, 0.5511, 0.6818], ["Er", 0.5842, 0.7979, 0.795], ["Si", 0.9313, 0.0244, 0.8072], ["O", 0.5828, 0.9502, 0.7646], ["N", 0.6661, 0.3294, 0.9595], ["O", 0.366, 0.7525, 0.8021], ["N", 0.9639, 0.6686, 0.7154], ["O", 0.8658, 0.9754, 0.9117], ["N", 0.9965, 0.0206, 0.6492], ["Si", 0.1652, 0.5114, 0.8529], ["Er", 0.616, 0.1848, 0.9225], ["O", 0.5117, 0.755, 0.8792], ["O", 0.1893, 0.3555, 0.9614], ["N", 0.5913, 0.1815, 0.7498], ["N", 0.7708, 0.4487, 0.8648], ["N", 0.8972, 0.6445, 0.8216], ["Si", 0.1127, 0.6721, 0.9415], ["Er", 0.2528, 0.0159, 0.8054], ["O", 0.4718, 0.2579, 0.7043], ["N", 0.8051, 0.6366, 0.9577], ["O", 0.6355, 0.0064, 0.9104], ["O", 0.9224, 0.1226, 0.7091], ["Er", 0.0231, 0.3291, 0.9329], ["N", 0.3026, 0.4881, 0.8589], ["Si", 0.6677, 0.186, 0.6587], ["O", 0.205, 0.867, 0.8361], ["Er", 0.7866, 0.1326, 0.7428], ["O", 0.1134, 0.8031, 0.961], ["O", 0.3628, 0.2823, 0.7851], ["O", 0.499, 0.0846, 0.8022], ["Er", 0.3825, 0.8415, 0.8469], ["O", 0.8289, 0.8417, 0.7963], ["O", 0.4795, 0.0059, 0.956], ["Er", 0.3474, 0.8937, 0.6689], ["Si", 0.1644, 0.1476, 0.6562], ["Si", 0.0958, 0.4007, 0.7426], ["O", 0.7496, 0.1872, 0.861], ["O", 0.6047, 0.92, 0.8312], ["Er", 0.1299, 0.8646, 0.7362], ["O", 0.6205, 0.7832, 0.6698], ["N", 0.1876, 0.5447, 0.7623], ["O", 0.5322, 0.0407, 0.6439], ["O", 0.9815, 0.9414, 0.7202], ["Er", 0.0854, 0.1107, 0.8742], ["Er", 0.4964, 0.8084, 0.9283], ["Er", 0.9326, 0.8042, 0.9269], ["O", 0.3241, 0.9394, 0.7628], ["Er", 0.6075, 0.3661, 0.7765], ["O", 0.5553, 0.5313, 0.8697], ["Er", 0.0435, 0.7401, 0.8657], ["Si", 0.3191, 0.0773, 0.8788], ["N", 0.068, 0.489, 0.6536], ["Si", 0.4397, 0.5823, 0.8816], ["O", 0.2874, 0.9925, 0.6999], ["O", 0.2932, 0.1492, 0.9615], ["O", 0.3489, 0.5614, 0.6835], ["O", 0.028, 0.6684, 0.9131], ["N", 0.1889, 0.1809, 0.6921]]}, "definitions": "The barrier for holes is the channel's valence edge less the insulator's, and that for electrons is the insulator's conduction edge less the channel's. By our own rule, the glass's valence edge passes over one filled level for every 20 anions, which in oxides usually puts it 0.2 to 0.7 eV under the highest, and with nitrogen can put it further. Its conduction edge passes over up to as many empty levels that are spread over fewer than ten atoms.", "run_times": ["r²SCAN and HSE06 on the channel's crystal in our DFT code (4 atoms): 11 s on 16 vCPUs (Intel Xeon).", "melt, quench and vibrations of the glass with PET-MAD, 6 runs (111 atoms): 988 to 1,583 s each on 4 vCPUs (AMD EPYC, Intel Xeon).", "r²SCAN relaxation of the glass in our DFT code, 6 runs (111 atoms): 301 to 772 s each on 16 vCPUs (Intel Xeon).", "levels of the glass in our DFT code, once with HSE06 and twice with dielectric-dependent PBE0, 6 runs (111 atoms): 330 to 475 s each on 16 vCPUs (Intel Xeon).", "melt and quench of the insulator on the channel with PET-MAD, 10 runs (292 atoms): 829 to 1,209 s each on 16 vCPUs (AMD EPYC, Intel Xeon).", "r²SCAN relaxation of the stack in our DFT code, 10 runs (382 atoms): 463 to 908 s each on 16 vCPUs (Intel Xeon)."]}